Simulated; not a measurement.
{"formula": "FeRh2Al8", "space_group": "Immm", "property": "altermagnetism and spin splitting", "method": {"name": "r²SCAN", "program": "dft", "known_error": "Its classing of a given order agreed with a second analysis for all 137 antiferromagnets in our tests, so it is as sure as the calculated order and structure."}, "notes": ["The remaining notes are on the crystal's structure and ground state.", "r²SCAN puts the magnetic metals Cr, Fe and Co too low in energy beside many of their compounds, so one that has been made can seem unstable, most of all where that element is among its competing phases.", "r²SCAN can give a metal moments that are too large, or that the real one lacks, and can choose the wrong order."], "structure": {"cell": {"a": 4.033, "b": 7.398, "c": 10.746}, "sites": [["Fe", "2a", 0, 0, 0], ["Rh", "4i", 0, 0, 0.2973], ["Al", "4h", 0, 0.1822, 0.5], ["Al", "4j", 0.5, 0, 0.1358], ["Al", "8l", 0, 0.2789, 0.1579]], "relaxed_in": "r²SCAN", "starting_structure": "a calculated one from the Alexandria database"}, "values": {"is_altermagnet": false, "largest_spin_moment_within_a_sphere_μB": 1.86}, "ground_state": {"method": "r²SCAN", "program": "dft", "energy_above_hull_meV_per_atom": 43, "magnetic_order": "antiferromagnetic"}, "notes_on_the_results": {"notes": ["In the calculated order, spins are opposed in all of the Fe–Fe pairs at 4.03 Å. The real crystal's pattern can be another.", "It isn't an altermagnet, since a translation takes one spin's atoms to the other's, which makes the two spins' bands the same at every k-point. None of the orders that were searched is one."]}}